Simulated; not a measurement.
{"material": "amorphous Sc₀.₆Y₀.₄O₁.₅ on GaN", "family": "amorphous insulators on GaN and silicon carbide", "design": {"channel": "GaN", "host": "Sc", "guest": "Y", "share": 0.4, "nitrogen": 0}, "what": "one periodic stack of amorphous Sc₀.₆Y₀.₄O₁.₅ and GaN(0001), with two interfaces", "formula": "Ga120Sc25Y17H18N120O72", "method": "Quenched from the melt with the learned potential PET-MAD, and partly relaxed in r²SCAN with the channel's inner planes held. The barriers use this stack's line-up, HSE06 edges for the channel, and dielectric-dependent PBE0 edges for the vibrating glass. The channel is two mirrored halves, whose backs are capped with hydrogen and face each other across a gap.", "check_against_measurements": {"summary": "Barriers for holes were compared with 18 photoemission values from three groups, mostly of simple oxides on GaN. A change of insulator within one group's values was 0.63 eV off, against 1.03 eV for predicting no change, but among the metal oxides alone it was hardly better than predicting no change. Barriers for electrons failed the same check (1.6 eV off, no better than no change), and oxynitrides, the interface's own dipole and the other properties are unchecked.", "properties": {"barrier for holes": {"bar": "missed, with an error in a change of 0.63 eV, where 0.5 was allowed and predicting no change gives 1.03", "least_change_taken_as_resolved": "0.65 eV"}}, "failed": {"barrier for electrons": "an error in a change of 1.63 eV, against a bar of 0.50 and 1.60 for predicting no change"}}, "known_limit": "Against 12 measured cases on GaN and SiC, ten of this method's conduction edges were within about 0.8 eV, as often high as low. MgO's was about 3 eV too low, and that of an oxide of Al and Ti 1.5 eV too high. So a change in the barrier for electrons between insulators was no better than predicting none.", "caveats": ["By our own rule, a cell is partly crystallised if its cations' strongest Bragg peak is over half a perfect crystal's. Glassy ones have 0.15 to 0.4 of it, and some lie between.", "The hybrid's gaps of these glasses can miss those of real films by about 2 eV either way. Silica's is 9.9 eV against a measured 8.9 (Afanas'ev and Stesmans, 2000), and MgO's barriers on GaN are 2.3 eV for holes and 0.1 for electrons, against a measured 1.2 and 2.8 (Supardan and colleagues, 2019)."], "quench_ps": 13.8, "partly_crystallised": false, "strongest_bragg_peak_of_the_cations": 0.398, "barriers_ev": {"electrons": 1.99, "holes": 0.664}, "r2scan_gap_at_one_k_point_ev": 2.031, "largest_force_left_ev_angstrom": 0.053, "structure_from_learned_potential": {"lattice_angstrom": [[9.567, 5.524, 0.0], [-9.567, 5.524, 0.0], [0.0, 0.0, 45.066]], "sites_fractional": [["Ga", 0.0001, 0.501, 0.6239], ["Ga", 0.165, 0.8328, 0.6225], ["Ga", 0.0, 0.0017, 0.6239], ["Ga", 0.1646, 0.3328, 0.6233], ["Ga", 0.3323, 0.6711, 0.6233], ["Ga", 0.3325, 0.1697, 0.6229], ["Ga", 0.501, 0.5016, 0.6233], ["Ga", 0.6688, 0.8348, 0.6233], ["Ga", 0.5, 0.0027, 0.621], ["Ga", 0.6637, 0.334, 0.6224], ["Ga", 0.8318, 0.6671, 0.6227], ["Ga", 0.8364, 0.1641, 0.6204], ["N", 0.1653, 0.6673, 0.6086], ["N", 0.3306, 0.0015, 0.6084], ["N", 0.1655, 0.1667, 0.6087], ["N", 0.3336, 0.503, 0.6096], ["N", 0.5015, 0.8345, 0.6087], ["N", 0.4982, 0.3346, 0.6083], ["N", 0.6654, 0.6674, 0.6084], ["N", 0.8341, 0.9966, 0.6076], ["N", 0.6686, 0.1688, 0.6082], ["N", 0.8328, 0.5006, 0.609], ["N", 0.9998, 0.8348, 0.6089], ["N", 0.0012, 0.3361, 0.6081], ["Ga", 0.1664, 0.6665, 0.5652], ["Ga", 0.3326, 0.0003, 0.565], ["Ga", 0.1662, 0.1665, 0.5653], ["Ga", 0.3334, 0.5004, 0.5657], ["Ga", 0.5004, 0.833, 0.5652], ["Ga", 0.4997, 0.3336, 0.565], ["Ga", 0.6664, 0.6667, 0.5652], ["Ga", 0.8335, 0.9988, 0.5647], ["Ga", 0.6671, 0.1671, 0.5648], ["Ga", 0.8337, 0.5002, 0.5654], ["Ga", 0.0, 0.8339, 0.5654], ["Ga", 0.0008, 0.3343, 0.565], ["N", 0.0, 0.5, 0.5508], ["N", 0.1667, 0.8333, 0.5508], ["N", 0.0, 0.0, 0.5508], ["N", 0.1667, 0.3333, 0.5508], ["N", 0.3333, 0.6667, 0.5508], ["N", 0.3333, 0.1667, 0.5508], ["N", 0.5, 0.5, 0.5508], ["N", 0.6667, 0.8333, 0.5508], ["N", 0.5, 0.0, 0.5508], ["N", 0.6667, 0.3333, 0.5508], ["N", 0.8333, 0.6667, 0.5508], ["N", 0.8333, 0.1667, 0.5508], ["Ga", 0.0, 0.5, 0.5073], ["Ga", 0.1667, 0.8333, 0.5073], ["Ga", 0.0, 0.0, 0.5073], ["Ga", 0.1667, 0.3333, 0.5073], ["Ga", 0.3333, 0.6667, 0.5073], ["Ga", 0.3333, 0.1667, 0.5073], ["Ga", 0.5, 0.5, 0.5073], ["Ga", 0.6667, 0.8333, 0.5073], ["Ga", 0.5, 0.0, 0.5073], ["Ga", 0.6667, 0.3333, 0.5073], ["Ga", 0.8333, 0.6667, 0.5073], ["Ga", 0.8333, 0.1667, 0.5073], ["N", 0.1667, 0.6667, 0.4931], ["N", 0.3333, 1.0, 0.4931], ["N", 0.1667, 0.1667, 0.4931], ["N", 0.3333, 0.5, 0.4931], ["N", 0.5, 0.8333, 0.4931], ["N", 0.5, 0.3333, 0.4931], ["N", 0.6667, 0.6667, 0.4931], ["N", 0.8333, 1.0, 0.4931], ["N", 0.6667, 0.1667, 0.4931], ["N", 0.8333, 0.5, 0.4931], ["N", 0.0, 0.8333, 0.4931], ["N", 1.0, 0.3333, 0.4931], ["Ga", 0.1667, 0.6667, 0.4497], ["Ga", 0.3333, 1.0, 0.4497], ["Ga", 0.1667, 0.1667, 0.4497], ["Ga", 0.3333, 0.5, 0.4497], ["Ga", 0.5, 0.8333, 0.4497], ["Ga", 0.5, 0.3333, 0.4497], ["Ga", 0.6667, 0.6667, 0.4497], ["Ga", 0.8333, 1.0, 0.4497], ["Ga", 0.6667, 0.1667, 0.4497], ["Ga", 0.8333, 0.5, 0.4497], ["Ga", 0.0, 0.8333, 0.4497], ["Ga", 1.0, 0.3333, 0.4497], ["N", 0.0, 0.5, 0.4355], ["N", 0.1667, 0.8333, 0.4355], ["N", 0.0, 0.0, 0.4355], ["N", 0.1667, 0.3333, 0.4355], ["N", 0.3333, 0.6667, 0.4355], ["N", 0.3333, 0.1667, 0.4355], ["N", 0.5, 0.5, 0.4355], ["N", 0.6667, 0.8333, 0.4355], ["N", 0.5, 0.0, 0.4355], ["N", 0.6667, 0.3333, 0.4355], ["N", 0.8333, 0.6667, 0.4355], ["N", 0.8333, 0.1667, 0.4355], ["Ga", 0.0, 0.5, 0.3921], ["Ga", 0.1667, 0.8333, 0.3921], ["Ga", 0.0, 0.0, 0.3921], ["Ga", 0.1667, 0.3333, 0.3921], ["Ga", 0.3333, 0.6667, 0.3921], ["Ga", 0.3333, 0.1667, 0.3921], ["Ga", 0.5, 0.5, 0.3921], ["Ga", 0.6667, 0.8333, 0.3921], ["Ga", 0.5, 0.0, 0.3921], ["Ga", 0.6667, 0.3333, 0.3921], ["Ga", 0.8333, 0.6667, 0.3921], ["Ga", 0.8333, 0.1667, 0.3921], ["N", 0.1667, 0.6667, 0.3779], ["N", 0.3333, 1.0, 0.3779], ["N", 0.1667, 0.1667, 0.3779], ["N", 0.3333, 0.5, 0.3779], ["N", 0.5, 0.8333, 0.3779], ["N", 0.5, 0.3333, 0.3779], ["N", 0.6667, 0.6667, 0.3779], ["N", 0.8333, 1.0, 0.3779], ["N", 0.6667, 0.1667, 0.3779], ["N", 0.8333, 0.5, 0.3779], ["N", 0.0, 0.8333, 0.3779], ["N", 1.0, 0.3333, 0.3779], ["H", 0.3333, 1.0, 0.3552], ["H", 0.1667, 0.1667, 0.3552], ["H", 0.3333, 0.5, 0.3552], ["H", 0.5, 0.8333, 0.3552], ["H", 0.6667, 0.6667, 0.3552], ["H", 0.6667, 0.1667, 0.3552], ["H", 0.8333, 0.5, 0.3552], ["H", 0.0, 0.8333, 0.3552], ["H", 1.0, 0.3333, 0.3552], ["Ga", 0.0052, 0.4981, 0.9958], ["Ga", 0.166, 0.8305, 0.9987], ["Ga", 0.9978, 0.998, 0.0019], ["Ga", 0.168, 0.3343, 0.9994], ["Ga", 0.3357, 0.6665, 0.0009], ["Ga", 0.3307, 0.1629, 0.9993], ["Ga", 0.5039, 0.4973, 0.0072], ["Ga", 0.6702, 0.8342, 0.0017], ["Ga", 0.4976, 0.992, 0.9995], ["Ga", 0.6841, 0.3219, 0.9993], ["Ga", 0.8372, 0.6638, 0.9992], ["Ga", 0.8267, 0.1742, 0.0009], ["N", 0.1666, 0.664, 0.0136], ["N", 0.3323, 0.9974, 0.0136], ["N", 0.1679, 0.1682, 0.0142], ["N", 0.3357, 0.4969, 0.0147], ["N", 0.5014, 0.83, 0.0151], ["N", 0.5086, 0.3292, 0.0109], ["N", 0.6711, 0.6644, 0.0148], ["N", 0.8338, 0.0071, 0.0144], ["N", 0.6553, 0.1529, 0.0173], ["N", 0.8384, 0.4974, 0.0128], ["N", 0.0002, 0.8312, 0.0146], ["N", 0.0026, 0.3345, 0.0135], ["Ga", 0.1656, 0.6661, 0.0569], ["Ga", 0.3332, 0.9989, 0.057], ["Ga", 0.1668, 0.1672, 0.0575], ["Ga", 0.3319, 0.4998, 0.0585], ["Ga", 0.5002, 0.8337, 0.0579], ["Ga", 0.5013, 0.3304, 0.0575], ["Ga", 0.6692, 0.6679, 0.0586], ["Ga", 0.8337, 0.002, 0.0578], ["Ga", 0.6649, 0.1644, 0.059], ["Ga", 0.835, 0.4999, 0.0567], ["Ga", 0.0008, 0.8329, 0.0576], ["Ga", 0.0004, 0.3343, 0.0571], ["N", 0.0, 0.5, 0.0718], ["N", 0.1667, 0.8333, 0.0718], ["N", 0.0, 0.0, 0.0718], ["N", 0.1667, 0.3333, 0.0718], ["N", 0.3333, 0.6667, 0.0718], ["N", 0.3333, 0.1667, 0.0718], ["N", 0.5, 0.5, 0.0718], ["N", 0.6667, 0.8333, 0.0718], ["N", 0.5, 0.0, 0.0718], ["N", 0.6667, 0.3333, 0.0718], ["N", 0.8333, 0.6667, 0.0718], ["N", 0.8333, 0.1667, 0.0718], ["Ga", 0.0, 0.5, 0.1153], ["Ga", 0.1667, 0.8333, 0.1153], ["Ga", 0.0, 0.0, 0.1153], ["Ga", 0.1667, 0.3333, 0.1153], ["Ga", 0.3333, 0.6667, 0.1153], ["Ga", 0.3333, 0.1667, 0.1153], ["Ga", 0.5, 0.5, 0.1153], ["Ga", 0.6667, 0.8333, 0.1153], ["Ga", 0.5, 0.0, 0.1153], ["Ga", 0.6667, 0.3333, 0.1153], ["Ga", 0.8333, 0.6667, 0.1153], ["Ga", 0.8333, 0.1667, 0.1153], ["N", 0.1667, 0.6667, 0.1295], ["N", 0.3333, 1.0, 0.1295], ["N", 0.1667, 0.1667, 0.1295], ["N", 0.3333, 0.5, 0.1295], ["N", 0.5, 0.8333, 0.1295], ["N", 0.5, 0.3333, 0.1295], ["N", 0.6667, 0.6667, 0.1295], ["N", 0.8333, 1.0, 0.1295], ["N", 0.6667, 0.1667, 0.1295], ["N", 0.8333, 0.5, 0.1295], ["N", 0.0, 0.8333, 0.1295], ["N", 1.0, 0.3333, 0.1295], ["Ga", 0.1667, 0.6667, 0.1729], ["Ga", 0.3333, 1.0, 0.1729], ["Ga", 0.1667, 0.1667, 0.1729], ["Ga", 0.3333, 0.5, 0.1729], ["Ga", 0.5, 0.8333, 0.1729], ["Ga", 0.5, 0.3333, 0.1729], ["Ga", 0.6667, 0.6667, 0.1729], ["Ga", 0.8333, 1.0, 0.1729], ["Ga", 0.6667, 0.1667, 0.1729], ["Ga", 0.8333, 0.5, 0.1729], ["Ga", 0.0, 0.8333, 0.1729], ["Ga", 1.0, 0.3333, 0.1729], ["N", 0.0, 0.5, 0.1871], ["N", 0.1667, 0.8333, 0.1871], ["N", 0.0, 0.0, 0.1871], ["N", 0.1667, 0.3333, 0.1871], ["N", 0.3333, 0.6667, 0.1871], ["N", 0.3333, 0.1667, 0.1871], ["N", 0.5, 0.5, 0.1871], ["N", 0.6667, 0.8333, 0.1871], ["N", 0.5, 0.0, 0.1871], ["N", 0.6667, 0.3333, 0.1871], ["N", 0.8333, 0.6667, 0.1871], ["N", 0.8333, 0.1667, 0.1871], ["Ga", 0.0, 0.5, 0.2305], ["Ga", 0.1667, 0.8333, 0.2305], ["Ga", 0.0, 0.0, 0.2305], ["Ga", 0.1667, 0.3333, 0.2305], ["Ga", 0.3333, 0.6667, 0.2305], ["Ga", 0.3333, 0.1667, 0.2305], ["Ga", 0.5, 0.5, 0.2305], ["Ga", 0.6667, 0.8333, 0.2305], ["Ga", 0.5, 0.0, 0.2305], ["Ga", 0.6667, 0.3333, 0.2305], ["Ga", 0.8333, 0.6667, 0.2305], ["Ga", 0.8333, 0.1667, 0.2305], ["N", 0.1667, 0.6667, 0.2447], ["N", 0.3333, 1.0, 0.2447], ["N", 0.1667, 0.1667, 0.2447], ["N", 0.3333, 0.5, 0.2447], ["N", 0.5, 0.8333, 0.2447], ["N", 0.5, 0.3333, 0.2447], ["N", 0.6667, 0.6667, 0.2447], ["N", 0.8333, 1.0, 0.2447], ["N", 0.6667, 0.1667, 0.2447], ["N", 0.8333, 0.5, 0.2447], ["N", 0.0, 0.8333, 0.2447], ["N", 1.0, 0.3333, 0.2447], ["H", 0.3333, 1.0, 0.2674], ["H", 0.1667, 0.1667, 0.2674], ["H", 0.3333, 0.5, 0.2674], ["H", 0.5, 0.8333, 0.2674], ["H", 0.6667, 0.6667, 0.2674], ["H", 0.6667, 0.1667, 0.2674], ["H", 0.8333, 0.5, 0.2674], ["H", 0.0, 0.8333, 0.2674], ["H", 1.0, 0.3333, 0.2674], ["Sc", 0.359, 0.2408, 0.8717], ["O", 0.5115, 0.5039, 0.665], ["O", 0.0905, 0.9732, 0.8391], ["O", 0.0028, 0.0025, 0.6658], ["O", 0.9921, 0.8229, 0.9091], ["Sc", 0.1325, 0.6501, 0.6933], ["Sc", 0.0494, 0.549, 0.8702], ["O", 0.1754, 0.8338, 0.9577], ["O", 0.3859, 0.6194, 0.9035], ["O", 0.9499, 0.1404, 0.8479], ["O", 0.6543, 0.423, 0.7747], ["O", 0.4914, 0.641, 0.7813], ["Y", 0.3101, 0.478, 0.8132], ["O", 0.1985, 0.1827, 0.9001], ["O", 0.6904, 0.0566, 0.7101], ["Y", 0.5262, 0.809, 0.9318], ["Y", 0.1679, 0.1754, 0.6964], ["O", 0.3766, 0.1354, 0.836], ["O", 0.5568, 0.9066, 0.7656], ["O", 0.7962, 0.1926, 0.7733], ["O", 0.8849, 0.5041, 0.9014], ["O", 0.3339, 0.877, 0.8456], ["Y", 0.1567, 0.8869, 0.8765], ["Y", 0.5092, 0.4901, 0.7537], ["O", 0.5362, 0.907, 0.8883], ["Sc", 0.5119, 0.3286, 0.6922], ["O", 0.3289, 0.8503, 0.7169], ["Y", 0.8453, 0.2294, 0.819], ["O", 0.5471, 0.4011, 0.8805], ["O", 0.8528, 0.3748, 0.7268], ["O", 0.1545, 0.981, 0.7165], ["Sc", 0.3413, 0.0064, 0.9397], ["Y", 0.7676, 0.9867, 0.8757], ["Sc", 0.8441, 0.0223, 0.6931], ["O", 0.0604, 0.2774, 0.7968], ["Sc", 0.8459, 0.828, 0.9368], ["O", 0.7024, 0.7932, 0.9053], ["Y", 0.6123, 0.6299, 0.8705], ["O", 0.0369, 0.5159, 0.9545], ["O", 0.4516, 0.0878, 0.7777], ["Sc", 0.1163, 0.6263, 0.8038], ["O", 0.4801, 0.9946, 0.6614], ["Sc", 0.7972, 0.4961, 0.8079], ["O", 0.7607, 0.8256, 0.8456], ["O", 0.2493, 0.3102, 0.8484], ["Sc", 0.0737, 0.1173, 0.8119], ["O", 0.8525, 0.6687, 0.9585], ["O", 0.8685, 0.696, 0.7833], ["Sc", 0.8357, 0.5287, 0.743], ["Sc", 0.2969, 0.9856, 0.7486], ["Sc", 0.3674, 0.7282, 0.867], ["O", 0.6523, 0.3251, 0.6635], ["Sc", 0.2474, 0.9443, 0.8131], ["O", 0.1637, 0.0155, 0.7796], ["Sc", 0.0123, 0.6728, 0.9316], ["O", 0.078, 0.4131, 0.8974], ["O", 0.2009, 0.5756, 0.8413], ["O", 0.1765, 0.7101, 0.8987], ["O", 0.8285, 0.6845, 0.6633], ["O", 0.9877, 0.9936, 0.9614], ["Sc", 0.3334, 0.0023, 0.6848], ["O", 0.1723, 0.3456, 0.9578], ["Sc", 0.7299, 0.4034, 0.8697], ["Y", 0.8128, 0.2978, 0.6836], ["Sc", 0.6267, 0.0963, 0.7508], ["O", 0.2077, 0.54, 0.7799], ["Sc", 0.2187, 0.5276, 0.9317], ["O", 0.493, 0.9826, 0.9581], ["Y", 0.9622, 0.8863, 0.7558], ["O", 0.9438, 0.4963, 0.7799], ["O", 0.9966, 0.4961, 0.6651], ["O", 0.3816, 0.3478, 0.7893], ["Y", 0.87, 0.3049, 0.9232], ["O", 0.2374, 0.8077, 0.7796], ["O", 0.6618, 0.5084, 0.7169], ["O", 0.8372, 0.8411, 0.7137], ["O", 0.7152, 0.2219, 0.8871], ["O", 0.1758, 0.3267, 0.6636], ["O", 0.3522, 0.6619, 0.961], ["Y", 0.5152, 0.8614, 0.6909], ["O", 0.3579, 0.0555, 0.8964], ["Y", 0.3609, 0.7117, 0.7537], ["O", 0.686, 0.8254, 0.9623], ["Y", 0.3246, 0.5058, 0.6886], ["O", 0.324, 0.6803, 0.6648], ["Sc", 0.4929, 0.2574, 0.7999], ["O", 0.1566, 0.827, 0.6647], ["O", 0.8517, 0.1523, 0.6605], ["Sc", 0.0887, 0.2536, 0.8779], ["O", 0.6676, 0.0226, 0.8338], ["O", 0.9078, 0.4376, 0.8399], ["O", 0.7622, 0.5866, 0.844], ["O", 0.4565, 0.1433, 0.7172], ["O", 0.888, 0.9501, 0.7945], ["Sc", 0.9902, 0.8261, 0.6873], ["Sc", 0.1274, 0.1606, 0.94], ["O", 0.6733, 0.8383, 0.6652], ["Y", 0.5242, 0.0705, 0.8598], ["O", 0.9302, 0.1357, 0.9119], ["Sc", 0.6726, 0.669, 0.69], ["O", 0.7834, 0.2705, 0.9695], ["O", 0.6542, 0.2934, 0.8283], ["O", 0.1857, 0.5382, 0.7199], ["O", 0.0575, 0.7303, 0.8349], ["O", 0.993, 0.6862, 0.7183], ["O", 0.3036, 0.149, 0.9586], ["O", 0.3594, 0.354, 0.7167], ["Sc", 0.9042, 0.7934, 0.8256], ["O", 0.9938, 0.1635, 0.7214], ["Y", 0.0157, 0.3514, 0.7539], ["Y", 0.6403, 0.846, 0.8046], ["O", 0.5032, 0.671, 0.7158], ["O", 0.3381, 0.172, 0.6649], ["O", 0.4797, 0.6701, 0.8411]]}, "structure_after_r2scan": {"lattice_angstrom": [[9.567, 5.524, 0.0], [-9.567, 5.524, 0.0], [0.0, 0.0, 45.066]], "sites_fractional": [["Ga", 0.9993, 0.5006, 0.6236], ["Ga", 0.1635, 0.832, 0.6224], ["Ga", 0.9989, 0.0014, 0.6238], ["Ga", 0.1641, 0.3325, 0.6229], ["Ga", 0.331, 0.6706, 0.6232], ["Ga", 0.3317, 0.1695, 0.6228], ["Ga", 0.5002, 0.5012, 0.6233], ["Ga", 0.6676, 0.8345, 0.6232], ["Ga", 0.4989, 0.0022, 0.621], ["Ga", 0.6629, 0.3339, 0.6224], ["Ga", 0.8306, 0.6669, 0.6228], ["Ga", 0.8354, 0.164, 0.6204], ["N", 0.1643, 0.667, 0.6084], ["N", 0.3296, 0.0011, 0.6084], ["N", 0.1647, 0.1662, 0.6085], ["N", 0.3332, 0.5029, 0.6094], ["N", 0.5004, 0.8343, 0.6086], ["N", 0.4975, 0.3344, 0.6084], ["N", 0.6646, 0.6672, 0.6085], ["N", 0.8332, 0.9965, 0.6077], ["N", 0.6675, 0.1685, 0.6082], ["N", 0.8319, 0.5005, 0.6089], ["N", 0.9985, 0.8345, 0.6088], ["N", 0.0005, 0.3358, 0.608], ["Ga", 0.1663, 0.6665, 0.5652], ["Ga", 0.3323, 0.0002, 0.5651], ["Ga", 0.1662, 0.1663, 0.5653], ["Ga", 0.3335, 0.5005, 0.5658], ["Ga", 0.5003, 0.833, 0.5653], ["Ga", 0.4996, 0.3336, 0.5651], ["Ga", 0.6663, 0.6668, 0.5653], ["Ga", 0.8335, 0.9988, 0.5648], ["Ga", 0.6669, 0.1672, 0.5649], ["Ga", 0.8335, 0.5003, 0.5655], ["Ga", 0.9997, 0.8338, 0.5655], ["Ga", 0.0008, 0.3344, 0.565], ["N", 0.0, 0.5, 0.5508], ["N", 0.1667, 0.8333, 0.5508], ["N", 0.0, 0.0, 0.5508], ["N", 0.1667, 0.3333, 0.5508], ["N", 0.3333, 0.6667, 0.5508], ["N", 0.3333, 0.1667, 0.5508], ["N", 0.5, 0.5, 0.5508], ["N", 0.6667, 0.8333, 0.5508], ["N", 0.5, 0.0, 0.5508], ["N", 0.6667, 0.3333, 0.5508], ["N", 0.8333, 0.6667, 0.5508], ["N", 0.8333, 0.1667, 0.5508], ["Ga", 0.0, 0.5, 0.5073], ["Ga", 0.1667, 0.8333, 0.5073], ["Ga", 0.0, 0.0, 0.5073], ["Ga", 0.1667, 0.3333, 0.5073], ["Ga", 0.3333, 0.6667, 0.5073], ["Ga", 0.3333, 0.1667, 0.5073], ["Ga", 0.5, 0.5, 0.5073], ["Ga", 0.6667, 0.8333, 0.5073], ["Ga", 0.5, 0.0, 0.5073], ["Ga", 0.6667, 0.3333, 0.5073], ["Ga", 0.8333, 0.6667, 0.5073], ["Ga", 0.8333, 0.1667, 0.5073], ["N", 0.1667, 0.6667, 0.4931], ["N", 0.3333, 1.0, 0.4931], ["N", 0.1667, 0.1667, 0.4931], ["N", 0.3333, 0.5, 0.4931], ["N", 0.5, 0.8333, 0.4931], ["N", 0.5, 0.3333, 0.4931], ["N", 0.6667, 0.6667, 0.4931], ["N", 0.8333, 1.0, 0.4931], ["N", 0.6667, 0.1667, 0.4931], ["N", 0.8333, 0.5, 0.4931], ["N", 0.0, 0.8333, 0.4931], ["N", 1.0, 0.3333, 0.4931], ["Ga", 0.1667, 0.6667, 0.4497], ["Ga", 0.3333, 1.0, 0.4497], ["Ga", 0.1667, 0.1667, 0.4497], ["Ga", 0.3333, 0.5, 0.4497], ["Ga", 0.5, 0.8333, 0.4497], ["Ga", 0.5, 0.3333, 0.4497], ["Ga", 0.6667, 0.6667, 0.4497], ["Ga", 0.8333, 1.0, 0.4497], ["Ga", 0.6667, 0.1667, 0.4497], ["Ga", 0.8333, 0.5, 0.4497], ["Ga", 0.0, 0.8333, 0.4497], ["Ga", 1.0, 0.3333, 0.4497], ["N", 0.0, 0.5, 0.4355], ["N", 0.1667, 0.8333, 0.4355], ["N", 0.0, 0.0, 0.4355], ["N", 0.1667, 0.3333, 0.4355], ["N", 0.3333, 0.6667, 0.4355], ["N", 0.3333, 0.1667, 0.4355], ["N", 0.5, 0.5, 0.4355], ["N", 0.6667, 0.8333, 0.4355], ["N", 0.5, 0.0, 0.4355], ["N", 0.6667, 0.3333, 0.4355], ["N", 0.8333, 0.6667, 0.4355], ["N", 0.8333, 0.1667, 0.4355], ["Ga", 0.0, 0.5, 0.3921], ["Ga", 0.1667, 0.8333, 0.3921], ["Ga", 0.0, 0.0, 0.3921], ["Ga", 0.1667, 0.3333, 0.3921], ["Ga", 0.3333, 0.6667, 0.3921], ["Ga", 0.3333, 0.1667, 0.3921], ["Ga", 0.5, 0.5, 0.3921], ["Ga", 0.6667, 0.8333, 0.3921], ["Ga", 0.5, 0.0, 0.3921], ["Ga", 0.6667, 0.3333, 0.3921], ["Ga", 0.8333, 0.6667, 0.3921], ["Ga", 0.8333, 0.1667, 0.3921], ["N", 0.1667, 0.6667, 0.3779], ["N", 0.3333, 1.0, 0.3779], ["N", 0.1667, 0.1667, 0.3779], ["N", 0.3333, 0.5, 0.3779], ["N", 0.5, 0.8333, 0.3779], ["N", 0.5, 0.3333, 0.3779], ["N", 0.6667, 0.6667, 0.3779], ["N", 0.8333, 1.0, 0.3779], ["N", 0.6667, 0.1667, 0.3779], ["N", 0.8333, 0.5, 0.3779], ["N", 0.0, 0.8333, 0.3779], ["N", 1.0, 0.3333, 0.3779], ["H", 0.3333, 1.0, 0.3552], ["H", 0.1667, 0.1667, 0.3552], ["H", 0.3333, 0.5, 0.3552], ["H", 0.5, 0.8333, 0.3552], ["H", 0.6667, 0.6667, 0.3552], ["H", 0.6667, 0.1667, 0.3552], ["H", 0.8333, 0.5, 0.3552], ["H", 0.0, 0.8333, 0.3552], ["H", 1.0, 0.3333, 0.3552], ["Ga", 0.0048, 0.5004, 0.9956], ["Ga", 0.1656, 0.8319, 0.9981], ["Ga", 0.9975, 0.9999, 0.0007], ["Ga", 0.1683, 0.3374, 0.9994], ["Ga", 0.3352, 0.6681, 0.0001], ["Ga", 0.3349, 0.1639, 0.9998], ["Ga", 0.5039, 0.4998, 0.0069], ["Ga", 0.67, 0.8363, 0.0011], ["Ga", 0.4981, 0.9933, 0.999], ["Ga", 0.6841, 0.3237, 0.9992], ["Ga", 0.8365, 0.6662, 0.9987], ["Ga", 0.8263, 0.1756, 0.0004], ["N", 0.1669, 0.6661, 0.0134], ["N", 0.3327, 0.9974, 0.0137], ["N", 0.1697, 0.1698, 0.0134], ["N", 0.336, 0.4993, 0.0147], ["N", 0.5013, 0.8312, 0.0148], ["N", 0.5097, 0.332, 0.0114], ["N", 0.671, 0.6669, 0.0146], ["N", 0.8346, 0.0088, 0.014], ["N", 0.6557, 0.1545, 0.0172], ["N", 0.8383, 0.4998, 0.0127], ["N", 0.0003, 0.8338, 0.0141], ["N", 0.0022, 0.336, 0.0134], ["Ga", 0.1657, 0.6665, 0.0566], ["Ga", 0.3333, 0.9985, 0.057], ["Ga", 0.1667, 0.1672, 0.0571], ["Ga", 0.3319, 0.5002, 0.0583], ["Ga", 0.5, 0.8339, 0.0576], ["Ga", 0.5017, 0.331, 0.0574], ["Ga", 0.6694, 0.6686, 0.0583], ["Ga", 0.8338, 0.0023, 0.0574], ["Ga", 0.6648, 0.1643, 0.0589], ["Ga", 0.8351, 0.5004, 0.0565], ["Ga", 0.0008, 0.8334, 0.0572], ["Ga", 0.0001, 0.3344, 0.0569], ["N", 0.0, 0.5, 0.0718], ["N", 0.1667, 0.8333, 0.0718], ["N", 0.0, 0.0, 0.0718], ["N", 0.1667, 0.3333, 0.0718], ["N", 0.3333, 0.6667, 0.0718], ["N", 0.3333, 0.1667, 0.0718], ["N", 0.5, 0.5, 0.0718], ["N", 0.6667, 0.8333, 0.0718], ["N", 0.5, 0.0, 0.0718], ["N", 0.6667, 0.3333, 0.0718], ["N", 0.8333, 0.6667, 0.0718], ["N", 0.8333, 0.1667, 0.0718], ["Ga", 0.0, 0.5, 0.1153], ["Ga", 0.1667, 0.8333, 0.1153], ["Ga", 0.0, 0.0, 0.1153], ["Ga", 0.1667, 0.3333, 0.1153], ["Ga", 0.3333, 0.6667, 0.1153], ["Ga", 0.3333, 0.1667, 0.1153], ["Ga", 0.5, 0.5, 0.1153], ["Ga", 0.6667, 0.8333, 0.1153], ["Ga", 0.5, 0.0, 0.1153], ["Ga", 0.6667, 0.3333, 0.1153], ["Ga", 0.8333, 0.6667, 0.1153], ["Ga", 0.8333, 0.1667, 0.1153], ["N", 0.1667, 0.6667, 0.1295], ["N", 0.3333, 1.0, 0.1295], ["N", 0.1667, 0.1667, 0.1295], ["N", 0.3333, 0.5, 0.1295], ["N", 0.5, 0.8333, 0.1295], ["N", 0.5, 0.3333, 0.1295], ["N", 0.6667, 0.6667, 0.1295], ["N", 0.8333, 1.0, 0.1295], ["N", 0.6667, 0.1667, 0.1295], ["N", 0.8333, 0.5, 0.1295], ["N", 0.0, 0.8333, 0.1295], ["N", 1.0, 0.3333, 0.1295], ["Ga", 0.1667, 0.6667, 0.1729], ["Ga", 0.3333, 1.0, 0.1729], ["Ga", 0.1667, 0.1667, 0.1729], ["Ga", 0.3333, 0.5, 0.1729], ["Ga", 0.5, 0.8333, 0.1729], ["Ga", 0.5, 0.3333, 0.1729], ["Ga", 0.6667, 0.6667, 0.1729], ["Ga", 0.8333, 1.0, 0.1729], ["Ga", 0.6667, 0.1667, 0.1729], ["Ga", 0.8333, 0.5, 0.1729], ["Ga", 0.0, 0.8333, 0.1729], ["Ga", 1.0, 0.3333, 0.1729], ["N", 0.0, 0.5, 0.1871], ["N", 0.1667, 0.8333, 0.1871], ["N", 0.0, 0.0, 0.1871], ["N", 0.1667, 0.3333, 0.1871], ["N", 0.3333, 0.6667, 0.1871], ["N", 0.3333, 0.1667, 0.1871], ["N", 0.5, 0.5, 0.1871], ["N", 0.6667, 0.8333, 0.1871], ["N", 0.5, 0.0, 0.1871], ["N", 0.6667, 0.3333, 0.1871], ["N", 0.8333, 0.6667, 0.1871], ["N", 0.8333, 0.1667, 0.1871], ["Ga", 0.0, 0.5, 0.2305], ["Ga", 0.1667, 0.8333, 0.2305], ["Ga", 0.0, 0.0, 0.2305], ["Ga", 0.1667, 0.3333, 0.2305], ["Ga", 0.3333, 0.6667, 0.2305], ["Ga", 0.3333, 0.1667, 0.2305], ["Ga", 0.5, 0.5, 0.2305], ["Ga", 0.6667, 0.8333, 0.2305], ["Ga", 0.5, 0.0, 0.2305], ["Ga", 0.6667, 0.3333, 0.2305], ["Ga", 0.8333, 0.6667, 0.2305], ["Ga", 0.8333, 0.1667, 0.2305], ["N", 0.1667, 0.6667, 0.2447], ["N", 0.3333, 1.0, 0.2447], ["N", 0.1667, 0.1667, 0.2447], ["N", 0.3333, 0.5, 0.2447], ["N", 0.5, 0.8333, 0.2447], ["N", 0.5, 0.3333, 0.2447], ["N", 0.6667, 0.6667, 0.2447], ["N", 0.8333, 1.0, 0.2447], ["N", 0.6667, 0.1667, 0.2447], ["N", 0.8333, 0.5, 0.2447], ["N", 0.0, 0.8333, 0.2447], ["N", 1.0, 0.3333, 0.2447], ["H", 0.3333, 1.0, 0.2674], ["H", 0.1667, 0.1667, 0.2674], ["H", 0.3333, 0.5, 0.2674], ["H", 0.5, 0.8333, 0.2674], ["H", 0.6667, 0.6667, 0.2674], ["H", 0.6667, 0.1667, 0.2674], ["H", 0.8333, 0.5, 0.2674], ["H", 0.0, 0.8333, 0.2674], ["H", 1.0, 0.3333, 0.2674], ["Sc", 0.3389, 0.2308, 0.8711], ["O", 0.51, 0.5041, 0.6649], ["O", 0.0818, 0.9571, 0.8368], ["O", 0.0006, 0.0033, 0.6655], ["O", 0.984, 0.8194, 0.9082], ["Sc", 0.1287, 0.6504, 0.6936], ["Sc", 0.0316, 0.5417, 0.8692], ["O", 0.1717, 0.8367, 0.9572], ["O", 0.3771, 0.6142, 0.9028], ["O", 0.9343, 0.1262, 0.8468], ["O", 0.648, 0.4179, 0.7747], ["O", 0.4822, 0.6368, 0.7807], ["Y", 0.2958, 0.4697, 0.8132], ["O", 0.185, 0.1859, 0.9012], ["O", 0.6865, 0.0567, 0.71], ["Y", 0.521, 0.8045, 0.9311], ["Y", 0.165, 0.1764, 0.6962], ["O", 0.3667, 0.1342, 0.8352], ["O", 0.5475, 0.9034, 0.7648], ["O", 0.7862, 0.1928, 0.772], ["O", 0.8712, 0.5008, 0.9014], ["O", 0.316, 0.8682, 0.8441], ["Y", 0.144, 0.8728, 0.8746], ["Y", 0.5031, 0.4865, 0.7539], ["O", 0.5186, 0.8999, 0.8879], ["Sc", 0.5104, 0.3292, 0.6922], ["O", 0.3221, 0.8469, 0.716], ["Y", 0.8338, 0.2193, 0.8178], ["O", 0.5248, 0.3931, 0.8791], ["O", 0.8556, 0.3828, 0.7265], ["O", 0.1539, 0.9826, 0.7149], ["Sc", 0.3396, 0.9992, 0.9381], ["Y", 0.7494, 0.9755, 0.8742], ["Sc", 0.8409, 0.0235, 0.6928], ["O", 0.0491, 0.2705, 0.7961], ["Sc", 0.8454, 0.8362, 0.9356], ["O", 0.6928, 0.7879, 0.9049], ["Y", 0.5962, 0.6222, 0.8702], ["O", 0.0318, 0.5178, 0.9546], ["O", 0.437, 0.0815, 0.7784], ["Sc", 0.112, 0.6282, 0.8038], ["O", 0.4777, 0.9943, 0.6612], ["Sc", 0.7889, 0.4856, 0.8091], ["O", 0.746, 0.8148, 0.8447], ["O", 0.2198, 0.2868, 0.8466], ["Sc", 0.0648, 0.1156, 0.8137], ["O", 0.8488, 0.6753, 0.9581], ["O", 0.8619, 0.6904, 0.7827], ["Sc", 0.8323, 0.531, 0.7441], ["Sc", 0.2875, 0.9804, 0.7474], ["Sc", 0.352, 0.72, 0.8667], ["O", 0.6516, 0.3266, 0.6634], ["Sc", 0.2512, 0.9546, 0.8104], ["O", 0.1562, 0.0125, 0.7777], ["Sc", 0.002, 0.669, 0.931], ["O", 0.0641, 0.4067, 0.8977], ["O", 0.1861, 0.5665, 0.8412], ["O", 0.1666, 0.7019, 0.8989], ["O", 0.826, 0.6847, 0.6632], ["O", 0.9937, 0.0056, 0.9601], ["Sc", 0.3305, 0.0022, 0.6844], ["O", 0.1771, 0.3497, 0.958], ["Sc", 0.7114, 0.3965, 0.8701], ["Y", 0.8128, 0.3002, 0.6839], ["Sc", 0.6162, 0.0931, 0.7501], ["O", 0.1996, 0.5374, 0.78], ["Sc", 0.2088, 0.5264, 0.9307], ["O", 0.4904, 0.9797, 0.9578], ["Y", 0.9527, 0.8841, 0.7561], ["O", 0.9375, 0.4922, 0.7812], ["O", 0.9954, 0.4971, 0.6647], ["O", 0.374, 0.3461, 0.7893], ["Y", 0.8517, 0.297, 0.922], ["O", 0.229, 0.8052, 0.7787], ["O", 0.6589, 0.5091, 0.7172], ["O", 0.8347, 0.8433, 0.7132], ["O", 0.6847, 0.217, 0.8889], ["O", 0.1766, 0.3273, 0.663], ["O", 0.3472, 0.6608, 0.9604], ["Y", 0.512, 0.8607, 0.691], ["O", 0.3387, 0.0491, 0.8951], ["Y", 0.3534, 0.7072, 0.7532], ["O", 0.6865, 0.8323, 0.9617], ["Y", 0.3222, 0.5061, 0.6885], ["O", 0.3223, 0.6801, 0.6645], ["Sc", 0.4866, 0.257, 0.7996], ["O", 0.1535, 0.8267, 0.6643], ["O", 0.8494, 0.1541, 0.6603], ["Sc", 0.0641, 0.2414, 0.8789], ["O", 0.6522, 0.0153, 0.833], ["O", 0.8855, 0.4135, 0.8421], ["O", 0.7415, 0.5746, 0.8431], ["O", 0.4551, 0.141, 0.7173], ["O", 0.8764, 0.9428, 0.7945], ["Sc", 0.9877, 0.8269, 0.6873], ["Sc", 0.157, 0.1707, 0.9429], ["O", 0.6697, 0.8383, 0.6649], ["Y", 0.5105, 0.0655, 0.8592], ["O", 0.8954, 0.1261, 0.9083], ["Sc", 0.6698, 0.6691, 0.6903], ["O", 0.7799, 0.2702, 0.9693], ["O", 0.6411, 0.2849, 0.8283], ["O", 0.1831, 0.5379, 0.7196], ["O", 0.0255, 0.6973, 0.8374], ["O", 0.9903, 0.6892, 0.7188], ["O", 0.3211, 0.1525, 0.9587], ["O", 0.3575, 0.354, 0.7162], ["Sc", 0.8899, 0.7819, 0.825], ["O", 0.9905, 0.1691, 0.7202], ["Y", 0.0091, 0.3505, 0.7537], ["Y", 0.6295, 0.839, 0.8039], ["O", 0.5004, 0.6712, 0.7154], ["O", 0.3376, 0.173, 0.6647], ["O", 0.4647, 0.6631, 0.8407]]}, "definitions": "The barrier for holes is the channel's valence edge less the insulator's, and that for electrons is the insulator's conduction edge less the channel's. By our own rule, the glass's valence edge passes over one filled level for every 20 anions, which in oxides usually puts it 0.2 to 0.7 eV under the highest, and with nitrogen can put it further. Its conduction edge passes over up to as many empty levels that are spread over fewer than ten atoms.", "run_times": ["r²SCAN and HSE06 on the channel's crystal (4 atoms): 11 s on 16 vCPUs (Intel Xeon).", "melt, quench and vibrations of the glass with PET-MAD, 6 runs (100 atoms): 2,386 to 2,491 s each on 4 vCPUs (AMD EPYC).", "r²SCAN relaxation of the glass in the DFT code, 6 runs (100 atoms): 140 to 402 s each on 16 vCPUs (AMD EPYC, Intel Xeon).", "levels of the glass in the DFT code, once with HSE06 and twice with dielectric-dependent PBE0, 6 runs (100 atoms): 221 to 456 s each on 16 vCPUs (AMD EPYC, Intel Xeon).", "melt and quench of the insulator on the channel with PET-MAD, 10 runs (282 atoms): 940 to 3,531 s each on 16 vCPUs (AMD EPYC, Intel Xeon).", "r²SCAN relaxation of the stack in the DFT code, 10 runs (372 atoms): 369 to 1,076 s each on 16 vCPUs (AMD EPYC, Intel Xeon)."]}